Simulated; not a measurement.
{"formula": "RbScTe2", "space_group": "P6_3/mmc", "property": "spin–orbit splittings at the band edges", "method": {"name": "r²SCAN with spin–orbit coupling", "program": "dft", "known_error": "In our tests on 11 semiconductors with no atom heavier than tellurium, r²SCAN's split-off energies were typically 5% under the measured ones (in Carrier and Wei, arXiv:cond-mat/0403409), while its gaps are usually too narrow, and its spin splittings have had only one test against measurement (Sakano et al., arXiv:1205.3005)."}, "notes": ["The bands, and so the gap, were made self-consistent with spin–orbit coupling, with no atom moved.", "The crystal has an inversion, which with time reversal keeps every level twofold, so no band's spins are split.", "The remaining notes are on the crystal's structure and ground state.", "Without spin–orbit coupling, a narrow gap in r²SCAN+rVV10 of a compound of Sb, Te, Hg or Tl can be too wide as well as too narrow.", "With spin–orbit coupling a gap in r²SCAN+rVV10 is usually too narrow, so it needn't be nearer the real one than the gap without."], "values": {"r²SCAN_gap_without_the_coupling_eV": 1.16, "r²SCAN_gap_with_the_coupling_eV": 0.88, "valence_top_at": "Γ", "conduction_bottom_at": "M", "valence_spin_splitting_meV": 0, "valence_spin_splitting_coefficient_α_eV_Å": 0, "conduction_spin_splitting_meV": 0, "conduction_spin_splitting_coefficient_α_eV_Å": 0}, "structure": {"cell": {"a": 4.295, "c": 16.809}, "sites": [["Rb", "2c", "1/3", "2/3", 0.25], ["Sc", "2a", 0, 0, 0], ["Te", "4f", "1/3", "2/3", 0.5958]], "relaxed_in": "r²SCAN+rVV10", "starting_structure": "a calculated one from the Alexandria database"}, "ground_state": {"method": "r²SCAN+rVV10", "program": "dft", "energy_above_hull_meV_per_atom": 0, "magnetic_order": "none"}, "notes_on_the_results": {"notes": ["Without the coupling, neither edge is a threefold level that lies clear of the other bands, so no split-off energy is given."]}, "run_times": {"this_property": ["r²SCAN single point, 2 runs (8 atoms): 9 s (54 k-points) and 13 s (243 k-points) on 4 vCPUs (Intel Xeon).", "r²SCAN single point with band energies, 2 runs (8 atoms, 54 k-points): 10 s (bands at 8 k-points) and 16 s (bands at 47 k-points) on 4 vCPUs (Intel Xeon).", "r²SCAN+SOC single point with band energies (8 atoms, 54 k-points, with a search for the band edges over many further k-points): 10 s on 16 vCPUs (Intel Xeon).", "Together these used 5.9 vCPU-minutes."]}}